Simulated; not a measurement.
{"guest": "Al", "face": "tetragonal WSi₂(112)", "about": "Al in place of W, from the face inwards. That bears on whether it gathers at the face of a growing film of WSi2, or is buried in it. The face was cut from the crystal with a = 3.23, c = 7.86 Å, with Si outermost. Its outer atoms shift off their symmetric places, in patterns that lie within 0.02 eV a cell of one another.", "method": "Plane-wave PAW DFT in VASP 6.6.1, with its usual datasets at 450 eV. rev-vdW-DF2 made the structures, from the proposals of the learned potential PET-MAD. RPBE, BEEF-vdW and r²SCAN+rVV10 are single points on those, with all lengths scaled to each one's own lattice. The face is an ideal one, in a small cell with no other defect, and energies are electronic unless they say otherwise. The slab is W20Si48, 10.4 Å thick with its lowest 20 atoms held, in a cell of 0.83 nm² by 24 Å. Its k-mesh is 3×2 shifted for structures and 4×4 shifted for energies, which are extrapolated from a Gaussian smearing of 0.2 eV, and have a dipole correction. The slab's runs have no spin, and each state was tested for a magnet from one start in rev-vdW-DF2. Against rev-vdW-DF2's, lengths are +0.5% in RPBE, +0.0% in BEEF-vdW, -0.6% in r²SCAN+rVV10. The guest is counted from solid Al, and the atom that it replaces from solid W, which needn't be in equilibrium with this compound.", "search": "One W atom was replaced in each of 3 of its planes. At each site, PET-MAD relaxed 32 starts up to 1.5 Å off the site, and DFT the lowest one or two that stayed within 2.4 Å of it and left the other atoms on theirs. Any structure in which whole planes of the film had slid was set aside, even if lower, since these values are for the unfaulted film. The guest may be lower between the atoms, on top of the face, or where a neighbour has filled the site, none of which is sought here, and nor is any barrier.", "known_errors": ["Our check against measurements, mostly quoted ones, had only lone atoms in pure metals, with no halogen and only two on a lattice site. It added the interstitials' zero-point energies. For the deepest H's energy against the enthalpy of solution in the bulk, in 14 cases (H), rev-vdW-DF2 was off by a mean 0.11 eV (24% of their mean size), and by 21% in the changes between them, which met our mark. The first figure is 42% in RPBE, 52% in BEEF-vdW and 23% in r²SCAN+rVV10. For the face's state against the deepest, beside the enthalpy of segregation, in 15 cases (C, S, Si and H), rev-vdW-DF2 was off by a mean 0.29 eV (23% of their mean size), and by 56% in the changes between them, which missed our mark. The first figure is 25% in RPBE, 25% in BEEF-vdW and 30% in r²SCAN+rVV10. Those on a lattice site were off by 0.70 eV (50%) and 0.75 eV (79%), against measurements that we had marked beforehand as weak.", "In random samples, the differences between a case's states and tops moved by a mean 0.01 eV (1% of their mean size) and at most 0.10 eV, in 174 cases, with two more k-points each way in rev-vdW-DF2. Lone atoms' formation energies then moved by a mean 0.01 eV (1% of their mean size) and at most 0.14 eV, in 171 cases. The Bader charges' grid wasn't tested.", "Our DFT code, a second code with its own datasets, differed on the energies between states and tops by a mean 0.02 eV (1% of their mean size) and at most 0.14 eV, in 122 cases, and in r²SCAN+rVV10 by a mean 0.02 eV (1% of their mean size) and at most 0.15 eV, in 122 cases. It didn't repeat the formation energies.", "On lattice sites, a larger slab moved those differences in rev-vdW-DF2 by a mean 0.11 eV (13% of their mean size) and at most 0.53 eV, in 18 cases, and the formation energies by a mean 0.09 eV (5% of their mean size) and at most 0.59 eV, in 20 cases.", "Between the atoms, a larger slab moved those differences in rev-vdW-DF2 by a mean 0.08 eV (4% of their mean size) and at most 0.37 eV, in 9 cases, and the formation energies by a mean 0.05 eV (4% of their mean size) and at most 0.20 eV, in 9 cases.", "With three times the starts, on the same potential, 1 of 119 states and 1 of 15 tops were new or over 0.05 eV lower."], "sites": [{"site_under_the_outermost_atoms_Å": 1.2, "the_guest_lies": "in the site", "formation_energy_eV": {"rev-vdW-DF2": 1.99, "RPBE": 2.07, "BEEF-vdW": 2.09, "r²SCAN+rVV10": 2.31, "range": "0.32 eV, 15% of their mean size", "signs": "agree"}, "energy_over_that_at_5.1_Å_eV": {"rev-vdW-DF2": -0.21, "RPBE": -0.1, "BEEF-vdW": -0.16, "r²SCAN+rVV10": -0.15, "range": "0.11 eV, 71% of their mean size", "signs": "agree"}, "in_rev-vdW-DF2": {"move_off_the_site_Å": 0.09, "height_over_the_clean_face's_outermost_atoms_Å": -1.12, "nearest_neighbours_Å": {"Si": [2.62, 2.62, 2.65, 2.66, 2.67, 2.67, 2.68, 2.71, 2.79]}, "bader_charge_e": 1.69, "largest_move_of_a_film_atom_Å": 0.35, "it_and_its_neighbours_Å": "Al 0.00 0.00 -1.12; Si -2.29 -1.06 -0.44; Si 2.30 -1.06 -0.44; Si 0.00 -2.26 -2.51; Si 2.34 1.15 -1.65; Si -2.34 1.16 -1.65; Si -0.01 2.31 -2.47; Si 0.00 0.00 -3.80; Si 0.01 -2.41 0.11; Si -0.06 2.40 0.29"}}, {"site_under_the_outermost_atoms_Å": 3.1, "the_guest_lies": "in the site", "formation_energy_eV": {"rev-vdW-DF2": 1.98, "RPBE": 1.96, "BEEF-vdW": 2.03, "r²SCAN+rVV10": 2.22, "range": "0.26 eV, 13% of their mean size", "signs": "agree"}, "energy_over_that_at_5.1_Å_eV": {"rev-vdW-DF2": -0.22, "RPBE": -0.21, "BEEF-vdW": -0.21, "r²SCAN+rVV10": -0.24, "range": "0.03 eV, 14% of their mean size", "signs": "agree"}, "in_rev-vdW-DF2": {"move_off_the_site_Å": 0.04, "height_over_the_clean_face's_outermost_atoms_Å": -3.17, "nearest_neighbours_Å": {"Si": [2.6, 2.62, 2.65, 2.65, 2.66, 2.66, 2.74, 2.75, 2.83, 2.97], "W": [3.14, 3.16]}, "bader_charge_e": 1.63, "largest_move_of_a_film_atom_Å": 0.22, "it_and_its_neighbours_Å": "Al 0.00 0.00 -3.17; Si -0.02 0.00 -0.58; Si 0.01 2.31 -4.41; Si -2.32 1.14 -3.76; Si 0.01 -0.04 -5.83; Si 0.01 -2.32 -4.47; Si 2.33 1.14 -3.76; Si -2.37 -1.17 -2.48; Si 2.39 -1.17 -2.49; Si 0.00 -2.29 -1.51; Si 0.01 2.40 -1.42; W -2.24 -1.13 -5.07; W 2.26 -1.13 -5.07"}}, {"site_under_the_outermost_atoms_Å": 5.1, "the_guest_lies": "in the site", "formation_energy_eV": {"rev-vdW-DF2": 2.2, "RPBE": 2.17, "BEEF-vdW": 2.25, "r²SCAN+rVV10": 2.46, "range": "0.29 eV, 13% of their mean size", "signs": "agree"}, "in_rev-vdW-DF2": {"move_off_the_site_Å": 0.05, "height_over_the_clean_face's_outermost_atoms_Å": -5.06, "nearest_neighbours_Å": {"Si": [2.67, 2.67, 2.67, 2.68, 2.69, 2.69, 2.69, 2.69, 2.69, 2.72], "W": [3.15, 3.15, 3.2, 3.2]}, "bader_charge_e": 1.75, "largest_move_of_a_film_atom_Å": 0.14, "it_and_its_neighbours_Å": "Al 0.00 0.00 -5.06; Si 0.00 -0.01 -2.40; Si 0.00 -2.30 -3.72; Si 0.00 -0.01 -7.73; Si 0.00 2.30 -3.69; Si -2.34 -1.14 -4.38; Si 2.34 1.13 -5.75; Si 2.34 -1.14 -4.38; Si -2.34 1.13 -5.75; Si 0.00 2.30 -6.47; Si 0.00 -2.31 -6.50; W 2.25 1.11 -3.16; W -2.26 1.11 -3.16; W 2.26 -1.13 -7.02; W -2.26 -1.13 -7.02"}}], "run_times": ["rev-vdW-DF2 single points on a crystal at several volumes in VASP, 3 runs (1 to 3 atoms): 327 to 403 s each on 16 vCPUs (AMD EPYC, Intel Xeon).", "RPBE single points on a crystal at several volumes in VASP, 3 runs (1 to 3 atoms): 19 to 76 s each on 16 vCPUs (AMD EPYC, Intel Xeon).", "BEEF-vdW single points on a crystal at several volumes in VASP, 3 runs (1 to 3 atoms): 228 to 552 s each on 16 vCPUs (AMD EPYC, Intel Xeon).", "r²SCAN+rVV10 single points on a crystal at several volumes in VASP, 3 runs (1 to 3 atoms): 94 to 250 s each on 16 vCPUs (AMD EPYC).", "a search with the learned potential PET-MAD, 4 runs (68 atoms): 37 to 108 s each on 16 vCPUs (AMD EPYC, Intel Xeon).", "rev-vdW-DF2 relaxation of a slab in VASP, with the learned potential PET-MAD choosing the steps, 7 runs (68 atoms): 506 to 1,296 s each on 16 vCPUs (AMD EPYC, Intel Xeon).", "rev-vdW-DF2 single point on a slab in VASP, with Bader's charges by critic2, 4 runs (68 atoms): 398 to 727 s each on 16 vCPUs (AMD EPYC, Intel Xeon).", "RPBE, BEEF-vdW and r²SCAN+rVV10 single points on a slab in VASP, 4 runs (68 atoms): 2,041 to 3,371 s each on 16 vCPUs (AMD EPYC, Intel Xeon).", "rev-vdW-DF2 test for spin in VASP, 4 runs (68 atoms): 707 to 1,812 s each on 16 vCPUs (AMD EPYC)."]}